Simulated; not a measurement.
{"formula": "SrCa2Si6", "space_group": "C2/m", "property": "relaxed structure and formation energy", "method": {"name": "r²SCAN", "program": "dft", "known_error": "On alloys and other crystals with few anions or none in our tests, it missed measured formation enthalpies by 0.05 eV per atom and volumes by 1.5% on average. Its competing phases and elements may have used any of our builds. Put on one zero, their energies agreed within 0.13 meV per atom in nine of ten, but about one magnetic run in fifty ended in another state."}, "notes": ["A learned potential took the relaxation's first steps, and DFT finished it. No distortion of lower symmetry was looked for, except any that an order of spins or orbitals brings, so the crystal may be unstable against one.", "The hull is built from a list of measured and predicted phases of these elements, in the same method. Most of those were relaxed by a learned potential and then loosely by DFT, which in a few left the potential's cell as it was.", "The states at the Fermi level are averaged over about 0.1 eV.", "A label such as Si1 counts that element's sites, in the structure's order.", "The formation energy is relative to fcc Sr (ferromagnetic in r²SCAN, unlike the real metal; the moments lower that metal by about 8 meV per Sr atom), fcc Ca and diamond Si.", "Our list of phases has no other structure of this formula, so none was compared.", "The relaxed crystal is itself among the listed phases, one from the Materials Project."], "structure": {"cell": {"a": 12.103, "b": 3.92, "c": 8.4, "beta": 92.46}, "sites": [["Sr", "2a", 0, 0, 0], ["Ca", "4i", 0.3295, 0, 0.6673], ["Si", "4i", 0.0855, 0, 0.5769], ["Si", "4i", 0.2539, 0, 0.084], ["Si", "4i", 0.4171, 0, 0.2586]], "relaxed_in": "r²SCAN", "before_relaxation": {"source": "a calculated one from the Materials Project", "space_group": "C2/m", "cell": {"a": 12.205, "b": 3.969, "c": 8.333, "beta": 92.96}, "sites": [["Sr", "2a", 0, 0, 0], ["Ca", "4i", 0.3306, 0, 0.6653], ["Si", "4i", 0.0859, 0, 0.5773], ["Si", "4i", 0.2529, 0, 0.0849], ["Si", "4i", 0.4181, 0, 0.258]]}}, "values": {"formation_energy_eV_per_atom": -0.411, "energy_above_hull_meV_per_atom": 18, "cohesive_energy_eV_per_atom": 4.18, "band_gap_eV": 0.0, "states_at_fermi_level_per_eV_per_atom": 0.16, "unenhanced_sommerfeld_coefficient_mJ_per_K2_per_mol_of_atoms": 0.38, "density_g_per_cm3": 2.8, "volume_Å3_per_atom": 22.12, "magnetic_order": "none", "dimensions_of_bonding": 3, "is_polar": false, "nearest_neighbours_Å": {"Si–Si": 2.39, "Ca–Si": 3.02, "Sr–Si": 3.12}, "neighbours": {"Sr": "6 Si at 3.12 Å [octahedron, angles 78 to 102°; 6 more Si at 3.66 to 3.74 Å]", "Ca": "6 Si at 3.02 to 3.10 Å [octahedron, angles 77 to 102°; 4 more Si at 3.64 to 3.66 Å]", "Si1": "3 Si (1 at 2.39 and 2 at 2.40 Å) and 3 Ca (1 at 3.02 and 2 at 3.05 Å)", "Si2": "3 Si (1 at 2.41 and 2 at 2.42 Å), 2 Ca at 3.07 Å and 1 Sr at 3.12 Å [1 more Ca at 3.66 Å]", "Si3": "3 Si (2 at 2.40 and 1 at 2.41 Å), 1 Ca at 3.10 Å and 2 Sr at 3.12 Å [3 more Ca at 3.64 to 3.65 Å]"}, "shortest_distances_of_other_pairs_Å": {"Ca–Ca": 3.87, "Sr–Sr": 3.92, "Sr–Ca": 3.93}, "lowest_mixture_of_other_formulas": [{"formula": "CaSi2", "space_group": "R-3m", "share_of_atoms": 0.667, "formation_energy_eV_per_atom": -0.431, "structure_is_from": "the Materials Project"}, {"formula": "SrSi2", "space_group": "P4_132", "share_of_atoms": 0.333, "formation_energy_eV_per_atom": -0.424, "structure_is_from": "the Materials Project"}], "energy_above_that_mixture_meV_per_atom": 18}, "notes_on_the_results": {"notes": ["No moments survive from a start with parallel spins.", "Its electrons could fill whole bands, but these overlap the next by at least 1.00 eV."]}, "run_times": {"relaxation_and_ground_state": ["The learned potential PET-MAD, first guess at the structure, which DFT may not use (9 atoms): 13 s on 4 vCPUs (Intel Xeon).", "r²SCAN single point, 4 runs (9 atoms): from 5 s (48 k-points, spin-polarised) to 13 s (162 k-points, spin-polarised, light settings) on 4 vCPUs, summing to 34 s.", "r²SCAN relaxation, 2 runs (9 atoms, 5 steps): 13 s (240 k-points) and 46 s (432 k-points) on 4 vCPUs.", "r²SCAN single point with band energies (9 atoms, 240 k-points, bands at 315 k-points): 16 s on 4 vCPUs (Intel Xeon 6975P-C).", "Together these used 8.1 vCPU-minutes."]}}